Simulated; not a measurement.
{"formula": "Cs2ThBr5Cl", "space_group": "I4mm", "property": "band gap", "method": {"name": "HSE06, without phonons or spin–orbit coupling, but for the values that name the coupling", "program": "dft"}, "notes": ["The change that spin–orbit coupling makes to the gap is from HSE06 made self-consistent with it."], "values": {"band_gap_eV": 5.24, "gap_type": "direct", "valence_top_at": "Γ", "conduction_bottom_at": "Γ", "least_direct_gap_eV": 5.24, "band_gap_with_spin_orbit_eV": 5.11, "least_direct_gap_with_spin_orbit_eV": 5.11}, "structure": {"cell": {"a": 7.837, "c": 10.956}, "sites": [["Cs", "4b", 0, 0.5, 0], ["Th", "2a", 0, 0, 0.2479], ["Br", "2a", 0, 0, 0.5063], ["Br", "8c", 0.2557, 0.2557, 0.2512], ["Cl", "2a", 0, 0, 0.0048]], "relaxed_in": "r²SCAN+rVV10", "starting_structure": "a calculated one from the Alexandria database"}, "ground_state": {"method": "r²SCAN+rVV10", "program": "dft", "energy_above_hull_meV_per_atom": 10, "band_gap_eV": 4.49, "band_gap_with_spin_orbit_eV": 4.37, "magnetic_order": "none"}, "notes_on_the_results": {"on_the_method": {"known_error": "In our tests on ten ionic halides to which it gave 4 to 6 eV, HSE06 was 1.1 to 2.6 eV narrower than the measured band gap."}}, "run_times": {"this_property": ["HSE06 single point with band energies, 2 runs (9 atoms, 16 k-points, bands at 2 k-points): 16 to 21 s each on 16 vCPUs (Intel Xeon).", "HSE06+SOC single point with band energies (9 atoms, 16 k-points, bands at 2 k-points): 74 s on 16 vCPUs (AMD EPYC).", "Together these used 30 vCPU-minutes."]}}